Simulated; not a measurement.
{"property": "adsorption energy", "adsorbate": "HCOOH", "adsorbate_name": "formic acid", "adsorbate_formula": "CH2O2", "surface": "bare Ta(110)", "series": ["Adsorption of HCOOH on the close-packed faces of bare metals, changing the metal"], "definition": "The energy of the slab with one adsorbate, less those of the relaxed clean slab and the free adsorbate, so that a negative one means binding. It has no zero-point, thermal or spin–orbit term.", "method": "Plane-wave PAW DFT, with a dipole correction and Gaussian smearing of 0.2 eV, extrapolated to none. r²SCAN+rVV10 relaxed the slabs at a cutoff of 570 eV with a shifted 3×3 mesh. rev-vdW-DF2 and vdW-DF2 each relaxed the lowest structure and its references again, with no search of its own (so a looser form may be lower in it) and with the slab scaled to its own lattice, at 510 eV (570 for vdW-DF2). The free adsorbate is in a box, at Γ with 0.01 eV of smearing. The DFT code's cutoffs are the middle of a smooth edge, and its single points have its search for lower electronic states. The slab's runs have no spin.", "slab": "The slab was cut from the bulk crystal, with 4 atomic layers. The lowest 2 are held at the bulk's places. Its cell has 64 Ta, and one adsorbate on one side, which is 0.81 per nm².", "search": "The learned potential PET-MAD with D3 and another learned potential proposed poses from 208 starts and 48 further moves. DFT took a few steps in 10 trials, and went on to relax 4. The search was for the whole molecule, and didn't look for its reactions, whose products may lie much lower. Starts were put in contact, so a barrier may lie between the gas and a structure here.", "known_errors": "Against 16 measured energies of NH₃ and small organic molecules on Cu, Ag, Au and Pt, r²SCAN+rVV10 failed our check. It missed them by 0.22 eV on average (31% of their mean), always binding too strongly, and changes between like cases by 0.22 eV (42%). The other methods' errors in the energies were 11% in rev-vdW-DF2, 34% in vdW-DF2 and 55% in RPBE (4 cases). Against the RPA on its own structures, on Cu, Ru, Mo and TiN, r²SCAN+rVV10 bound molecules more strongly by 0.42 eV on average (44%, in 38 cases), and atoms and radicals by 0.45 eV (12%, in 17). rev-vdW-DF2 did so by 21% and 13%. In 70 random cases, two searches that were at least as thorough as this one differed by over 0.05 eV in five (by up to 1.2 eV, or about 50%), and in a sixth only one of them found a minimum with the molecule whole. So a lower structure is missed in a few per cent or more. In 25 cases, 1.3 to 2 times the area moved the energy by 0.02 eV on average (1%), and 0.19 at most. On ten metallic faces two more held layers moved CO's and O's energies by 0.06 eV on average (2%), and by 0.13 at most.", "adsorption_energy_eV": {"r²SCAN+rVV10": -2.71, "rev-vdW-DF2": -2.15, "vdW-DF2": null}, "why_null": {"vdW-DF2": "It didn't keep this form in that functional. It is split into OH (bonded to the surface's Ta) and CHO (bonded to the surface's Ta). Within the adsorbate 1 C–O bond opened."}, "agreement": "The 2 functionals agree on the sign. They span 0.56 eV, or 21% of r²SCAN+rVV10's value.", "log10_of_the_desorption_rate_per_s": {"about": "Only an estimate, which takes the binding energy for the barrier. Its prefactor of 1e16 per second is assumed, and could be off by two or three powers of ten. Each 0.1 eV of error in the energy is about another, and r²SCAN+rVV10 mostly binds too strongly, so the true rate is probably higher, and may lie outside the range. A reaction may come first.", "150 °C": {"r²SCAN+rVV10": -16, "range_over_the_functionals": [-16, -10]}, "300 °C": {"r²SCAN+rVV10": -8, "range_over_the_functionals": [-8, -3]}}, "in_r²SCAN+rVV10": {"geometry": {"about": "A bond here is a distance within 0.4 Å of the sum of two covalent radii, or 0.3 Å with H.", "binding": "Its C is bonded to 1 Ta of the surface; 1 of its O is bonded to 3 Ta of the surface; 1 of its O is bonded to 2 Ta of the surface.", "bonds_to_the_surface": {"adsorbate C (which had bonds to 1 H and 2 O) to surface Ta": {"ang": [2.23], "bond_index_ICOBI": [0.51]}, "adsorbate O (which had bonds to 1 C) to surface Ta": {"ang": [2.13, 2.23, 2.4], "bond_index_ICOBI": [0.39, 0.33, 0.19]}, "adsorbate O (which had bonds to 1 C and 1 H) to surface Ta": {"ang": [2.23, 2.45], "bond_index_ICOBI": [0.27, 0.16]}}, "height_of_its_lowest_O_over_the_outermost_Ta_ang": 1.4, "its_most_changed_bonds_free_and_adsorbed_ang": {"C–O": [[1.197, 1.413], [1.343, 1.476]], "C–H": [[1.098, 1.091]], "O–H": [[0.97, 0.969]]}, "largest_move_in_the_slab_but_for_H_ang": {"Ta": 0.13}, "shortest_distance_to_its_periodic_images_ang": 9.02}, "parts_of_the_energy_eV": {"straining_the_slab": 0.22, "straining_the_adsorbate": 3.61, "joining_the_two_in_those_shapes": -6.54}, "rVV10's_term_within_the_whole_eV": -0.34, "bader_charges_e": {"net_on_the_adsorbate's_atoms": -1.26, "at_its_closest_bonds_before_and_after": {"adsorbate C (which had bonds to 1 H and 2 O)": [1.7, 0.51], "adsorbate O (which had bonds to 1 C)": [-1.21, -1.24], "adsorbate O (which had bonds to 1 C and 1 H)": [-1.15, -1.23], "surface Ta": [-0.13, 0.3]}}, "dipole_of_the_free_adsorbate_debye": 1.55, "work_function_clean_and_covered_eV": [4.98, 4.21], "d_band_centre_of_the_clean_site_from_the_fermi_level_eV": {"Ta": 1.24}, "vibrations": {"about": "Harmonic and unscaled. The slab is fixed. Modes against the surface are rough, and those under 100 cm⁻¹ aren't listed.", "free_per_cm": [3706, 3030, 1809, 1400, 1300, 1117, 1044, 693, 631], "adsorbed_per_cm": [3674, 3061, 1286, 1165, 1000, 871, 768, 588, 425, 397, 339, 321, 201, 173, 144], "change_of_zero_point_energy_on_adsorption_eV": -0.02}, "other_relaxed_structures": [{"binding": "Its C is bonded to 1 Ta of the surface; 1 of its O is bonded to 3 Ta of the surface; 1 of its O is bonded to 1 Ta of the surface.", "closest_bonds": ["adsorbate C (which had bonds to 1 H and 2 O) to surface Ta, 2.21 Å", "adsorbate O (which had bonds to 1 C) to surface Ta, 2.13 Å"], "energy_from_the_same_zero_eV": -2.68}, {"binding": "1 of its O is bonded to 2 Ta of the surface; 1 of its O is bonded to 1 Ta of the surface; its C is bonded to 2 Ta of the surface.", "closest_bonds": ["adsorbate O (which had bonds to 1 C) to surface Ta, 2.09 Å", "adsorbate O (which had bonds to 1 C and 1 H) to surface Ta, 2.17 Å"], "energy_from_the_same_zero_eV": -2.64}], "structure": {"about": "In Å, from the slab's nearest atom, with z along the outward normal.", "cell_ang": [[11.41, 0.0, 0.0], [-3.803, 10.757, 0.0], [0.0, 0.0, 24.0]], "adsorbate": ["O -3.51 1.56 1.81", "C -2.10 1.98 1.81", "O -1.41 0.83 1.37", "H -3.92 1.42 2.68", "H -1.81 2.28 2.82"], "nearest_atoms_of_the_slab": ["Ta 0.00 0.00 0.00", "Ta -2.97 -0.03 0.03", "Ta -3.92 2.85 0.04", "Ta -1.03 2.77 0.01", "Ta -5.89 0.04 -0.07", "Ta -2.02 1.39 -2.25", "Ta -1.98 -2.67 -0.06", "Ta -2.05 5.46 -0.04", "Ta -6.79 2.78 -0.04", "Ta 1.83 2.73 -0.05"]}}, "as_the_other_functionals_relaxed_it": {"rev-vdW-DF2": {"lattice_longer_by_percent": 0.2, "binding": "1 of its O is bonded to 3 Ta of the surface; its C is bonded to 1 Ta of the surface; 1 of its O is bonded to 2 Ta of the surface.", "bond_from_its_O_to_Ta_ang": 2.14}}, "orbital_levels_from_the_vacuum_eV": {"about": "An empty level within 1.2 eV of the vacuum is left out.", "r²SCAN+rVV10": {"free_adsorbate": {"highest_filled": -7.23}}}, "runs_below": "They are those on the slab with its adsorbate, and any that ran out of memory. The references' had like inputs, and are left out with their warnings. The first steps were stopped after six on purpose, which the DFT code can call a failure.", "run_times": ["relaxations with a learned potential, and not DFT (69 atoms): 25 s on one shared H100.", "search for poses with the learned potential PET-MAD-S 1.6.0 and D3 (69 atoms): 551 s on 16 vCPUs (AMD EPYC).", "run in the DFT code that needed more memory, 12 runs: 183 to 1,145 s each on 8 vCPUs (AMD EPYC, Intel Xeon).", "r²SCAN+rVV10 first steps from several poses in the DFT code, 3 runs (69 atoms): 883 to 1,571 s each on 16 vCPUs (AMD EPYC).", "r²SCAN+rVV10 relaxation (69 atoms): 617 s on 16 vCPUs (AMD EPYC).", "r²SCAN+rVV10 forces at displaced structures, for vibrations, in the DFT code (69 atoms): 7,639 s on 16 vCPUs (Intel Xeon).", "r²SCAN+rVV10 single point (69 atoms): 1,771 s on 16 vCPUs (Intel Xeon).", "r²SCAN+rVV10 single point, 2 runs (69 atoms): 836 to 1,506 s each on 8 vCPUs (AMD EPYC, Intel Xeon).", "rev-vdW-DF2 relaxation (69 atoms): 896 s on 8 vCPUs (Intel Xeon).", "rev-vdW-DF2 single point (69 atoms): 250 s on 8 vCPUs (AMD EPYC).", "vdW-DF2 relaxation (69 atoms): 1,612 s on 16 vCPUs (Intel Xeon).", "vdW-DF2 single point (69 atoms): 305 s on 8 vCPUs (AMD EPYC)."]}